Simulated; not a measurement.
{"formula": "Fe4Rh", "space_group": "R-3m", "property": "relaxed structure and formation energy", "method": {"name": "r²SCAN", "program": "dft", "known_error": "On magnetic metals in our tests, it missed measured formation enthalpies by 0.08 eV per atom and volumes by 2% on average. Its competing phases and elements may have used any of our builds. Put on one zero, their energies agreed within 0.13 meV per atom in nine of ten, but about one magnetic run in fifty ended in another state."}, "notes": ["A learned potential took the relaxation's first steps, and DFT finished it. No distortion of lower symmetry was looked for, except any that an order of spins or orbitals brings, so the crystal may be unstable against one.", "The hull is built from a list of measured and predicted phases of these elements, in the same method. Most of those were relaxed by a learned potential and then loosely by DFT, which in a few left the potential's cell as it was.", "In our tests the cohesive energies of 22 transition metals missed by 0.4 eV per atom on average, and a compound carries its elements' errors in proportion.", "The states at the Fermi level are averaged over about 0.1 eV.", "A label such as Fe1 counts that element's sites, in the structure's order.", "The formation energy is relative to ferromagnetic bcc Fe and fcc Rh.", "r²SCAN puts the magnetic metals Cr, Fe and Co too low in energy beside many of their compounds, so one that has been made can seem unstable, most of all where that element is among its competing phases. In our tests, the formation energies of CoSb, Co₂P, Zr₂Co, HfCo₂, FeGe, FeSi and Cr₃Si lay about 0.1 to 0.2 eV per atom above measured ones, but those of Pt's alloys with Cr or Fe (CrPt₃, FePt, FePt₃ and Fe₃Pt) lay about as far below.", "The calculation leaves out spin–orbit coupling, which is strong on Rh, and can change or remove the moments, and with them the order and any gap.", "r²SCAN can give a metal moments that are too large, or that the real one lacks, and can choose the wrong order."], "values": {"formation_energy_eV_per_atom": -0.119, "energy_above_hull_meV_per_atom": 13, "cohesive_energy_eV_per_atom": 4.94, "band_gap_eV": 0.0, "states_at_fermi_level_per_eV_per_atom": 0.38, "unenhanced_sommerfeld_coefficient_mJ_per_K2_per_mol_of_atoms": 0.9, "density_g_per_cm3": 8.71, "volume_Å3_per_atom": 12.44, "magnetic_order": "ferromagnetic", "kind_of_order_is_decided_in_this_method": true, "net_moment_μB_per_formula_unit": 12.24, "dimensions_of_bonding": 3, "is_polar": false, "nearest_neighbours_Å": {"Fe–Fe": 2.48, "Fe–Rh": 2.53}, "neighbours": {"Fe1": "10 Fe (6 at 2.51, 1 at 2.59 and 3 at 2.89 Å) and 4 Rh (1 at 2.54 and 3 at 2.93 Å)", "Fe2": "11 Fe at 2.48 to 2.96 Å and 3 Rh at 2.53 Å", "Rh": "14 Fe (6 at 2.53, 2 at 2.54 and 6 at 2.93 Å)"}, "lowest_mixture_of_other_formulas": [{"formula": "Fe3Rh", "space_group": "P4/mmm", "share_of_atoms": 0.8, "formation_energy_eV_per_atom": -0.165, "structure_is_from": "Alexandria"}, {"formula": "Fe", "share_of_atoms": 0.2}], "energy_above_that_mixture_meV_per_atom": 13}, "measured": ["Measured on Fe0.8Rh0.2 (alloy): saturation moment per atom 2.42 μB."], "structure": {"cell": {"a": 4.113, "c": 12.735}, "sites": [["Fe", "6c", 0, 0, 0.1991], ["Fe", "6c", 0, 0, 0.4027], ["Rh", "3a", 0, 0, 0]], "relaxed_in": "r²SCAN", "before_relaxation": {"source": "a calculated one from the Alexandria database", "space_group": "R-3m", "cell": {"a": 4.134, "c": 12.711}, "sites": [["Fe", "6c", 0, 0, 0.2004], ["Fe", "6c", 0, 0, 0.4034], ["Rh", "3a", 0, 0, 0]]}}, "notes_on_the_results": {"notes": ["Another structure of this formula, one from Alexandria in space group I4/m, lies 6 meV per atom below the crystal. That structure has a formation energy of −0.125 eV per atom and 12.4 Å³ per atom, and is listed with 5 atoms in its primitive cell. On its own mesh of k-points, that structure's gap is zero in r²SCAN."]}, "run_times": {"relaxation_and_ground_state": ["The learned potential PET-OMat, first guess at the structure, which DFT may not use (5 atoms): 12 s on 4 vCPUs (AMD EPYC).", "r²SCAN single point, 15 runs: from 5 s (5 atoms, 700 k-points, spin-polarised, light settings) to 31 s (10 atoms, 392 k-points, spin-polarised, light settings) on 4 vCPUs, summing to 3.9 min.", "r²SCAN single point, 10 runs (spin-polarised): from 8 s to 22 s (both of those: 10 atoms, 350 k-points, light settings) on 16 vCPUs (Intel Xeon), summing to 2.7 min.", "r²SCAN relaxation, 6 runs (spin-polarised): from 13 s (5 atoms, 675 k-points, 7 steps) to 33 s (5 atoms, 1,600 k-points, 5 steps) on 16 vCPUs (Intel Xeon), summing to 2.5 min.", "r²SCAN single point with band energies (5 atoms, 1,600 k-points, bands at 366 k-points, spin-polarised): 17 s on 16 vCPUs (Intel Xeon).", "Together these used 1.7 vCPU-hours."]}}